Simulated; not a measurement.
{"formula": "SrNiIn4", "space_group": "Cmcm", "property": "relaxed structure and formation energy", "method": {"name": "r²SCAN", "program": "dft", "known_error": "On alloys and other crystals with few anions or none in our tests, it missed measured formation enthalpies by 0.05 eV per atom and volumes by 1.5% on average. Its competing phases and elements may have used one too. Put on one zero, their energies agreed within 0.13 meV per atom in nine of ten, but about one magnetic run in fifty ended in another state."}, "notes": ["A learned potential took the relaxation's first steps, and DFT finished it. No distortion of lower symmetry was looked for, except any that an order of spins or orbitals brings, so the crystal may be unstable against one.", "The hull is built from a list of measured and predicted phases of these elements, in the same method. Most of those were relaxed by a learned potential and then loosely by DFT, which in a few left the potential's cell as it was.", "In our tests the cohesive energies of 22 transition metals missed by 0.4 eV per atom on average, and a compound carries its elements' errors in proportion.", "The states at the Fermi level are averaged over about 0.1 eV.", "A label such as In1 counts that element's sites, in the structure's order.", "Our list of phases has no other structure of this formula, so none was compared."], "values": {"formation_energy_eV_per_atom": -0.395, "energy_above_hull_meV_per_atom": 16, "cohesive_energy_eV_per_atom": 3.07, "band_gap_eV": 0.0, "states_at_fermi_level_per_eV_per_atom": 0.37, "unenhanced_sommerfeld_coefficient_mJ_per_K2_per_mol_of_atoms": 0.88, "density_g_per_cm3": 7.14, "volume_Å3_per_atom": 23.49, "magnetic_order": "none", "dimensions_of_bonding": 3, "is_polar": false, "nearest_neighbours_Å": {"Ni–In": 2.55, "In–In": 2.92, "Sr–In": 3.36}, "neighbours": {"Sr": "13 In at 3.36 to 3.73 Å and 2 Ni at 3.47 Å", "Ni": "7 In (1 at 2.55, 2 at 2.63 and 4 at 2.74 Å) and 2 Sr at 3.47 Å", "In1": "8 In (4 at 3.18, 2 at 3.29 and 2 at 3.66 Å) and 4 Sr at 3.56 Å [cuboctahedron]", "In2": "1 Ni at 2.55 Å, 8 In (4 at 3.18 and 4 at 3.31 Å) and 3 Sr (1 at 3.39 and 2 at 3.73 Å) [cuboctahedron]", "In3": "3 Ni (1 at 2.63 and 2 at 2.74 Å), 6 In at 2.92 to 3.31 Å and 3 Sr (2 at 3.36 and 1 at 3.56 Å)"}, "lowest_mixture_of_other_formulas": [{"formula": "Ni2In3", "space_group": "P-3m1", "share_of_atoms": 0.417, "formation_energy_eV_per_atom": -0.223, "structure_is_from": "the Materials Project"}, {"formula": "SrIn2", "space_group": "P6_3/mmc", "share_of_atoms": 0.375, "formation_energy_eV_per_atom": -0.621, "structure_is_from": "the Materials Project"}, {"formula": "SrIn4", "space_group": "I4/mmm", "share_of_atoms": 0.208, "formation_energy_eV_per_atom": -0.407, "structure_is_from": "the Materials Project"}], "energy_above_that_mixture_meV_per_atom": 16}, "structure": {"cell": {"a": 4.488, "b": 17.168, "c": 7.316}, "sites": [["Sr", "4c", 0, 0.3797, 0.25], ["Ni", "4c", 0, 0.7256, 0.25], ["In", "4a", 0, 0, 0], ["In", "4c", 0, 0.5769, 0.25], ["In", "8f", 0, 0.1906, 0.0502]], "relaxed_in": "r²SCAN", "before_relaxation": {"source": "a calculated one from the Materials Project", "space_group": "Cmcm", "cell": {"a": 4.502, "b": 17.14, "c": 7.326}, "sites": [["Sr", "4c", 0, 0.3788, 0.25], ["Ni", "4c", 0, 0.7249, 0.25], ["In", "4a", 0, 0, 0], ["In", "4c", 0, 0.5761, 0.25], ["In", "8f", 0, 0.1901, 0.0502]]}}, "notes_on_the_results": {"notes": ["The formation energy is relative to fcc Sr (ferromagnetic in r²SCAN, unlike the real metal; the moments lower it by about 8 meV per atom), ferromagnetic fcc Ni and tetragonal In.", "The relaxed crystal is itself among the listed phases, one from the Materials Project, and the Materials Project or the COD lists a sample in its space group.", "No lower state came from starting with parallel or opposed spins."]}, "run_times": {"relaxation_and_ground_state": ["r²SCAN single point, 3 runs (12 atoms): from 8 s (144 k-points, light settings) to 12 s (45 k-points, spin-polarised) on 4 vCPUs (AMD EPYC), summing to 31 s.", "r²SCAN single point, 9 runs: from 8 s (12 atoms, 144 k-points, spin-polarised, light settings) to 34 s (24 atoms, 96 k-points, spin-polarised, light settings) on 16 vCPUs (AMD EPYC), summing to 2.3 min.", "r²SCAN relaxation, 2 runs (12 atoms, 5 steps): 10 s (160 k-points) and 2.0 min (360 k-points) on 16 vCPUs (AMD EPYC).", "r²SCAN single point with band energies (12 atoms, 162 k-points, bands at 152 k-points): 17 s on 16 vCPUs (AMD EPYC).", "Together these used 78 vCPU-minutes."]}}